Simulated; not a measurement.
{"formula": "Tb2MgPd2", "space_group": "P4/mbm", "property": "optical response and colour of a metal", "method": {"name": "r²SCAN", "program": "our DFT code", "known_error": "In our tests on 21 metals, its reflectance near 633 nm missed the measured one by 4 percentage points in the median, but by 19 to 28 in copper, TiN and AuAl₂, and in an earlier test by 38 in VN."}, "notes": ["The spectrum is that of independent particles, without local fields or spin–orbit coupling. The free electrons' damping isn't calculated, but taken as 0.1 eV. The transitions between bands are smeared by 0.1 eV, and their lifetimes, which would smooth peaks and dips, are left out.", "A reflectance is a flat surface's at normal incidence, and the colour is that of its mirror reflection in daylight. They and ε are means over polarisations. The film is free-standing and has that mean ε, and the sunlight is AM1.5G. The sphere is far smaller than the wavelength, and a value for a range is a mean over photon energy. The dip is the lowest clear local minimum from 390 to 750 nm, and its place is only rough.", "The 4f electrons of Tb are held in the core, so every transition from or to them is missing.", "The lowest plasmon is taken as the first energy at which ε₁ rises through zero with an ε₂ under 2, or under 5 if that zero is sharp. The strongest peak of energy loss can lie far higher. Over 8 eV ε₁ often grazes zero, so the plasmon can be many eV wide, and another zero could have counted. Its energy hasn't been tested against measurement.", "The remaining notes are on the crystal's structure and ground state.", "Tb is calculated as trivalent, with its 4f electrons held in the core, so their moment and levels are left out. Its PAW file is pslibrary's, regenerated with an added f projector that was set by agreement with VASP."], "values": {"unscreened_plasma_energy_of_free_electrons_eV": 3.85, "least_unscreened_plasma_energy_over_polarisations_eV": 3.32, "polarisation_of_plasmon_and_onset": "across c", "lowest_plasmon_eV": 11.17, "interband_onset_eV": null, "reflectance_percent": {"450 nm": 47, "550 nm": 54, "633 nm": 56, "650 nm": 58}, "permittivity_at_633_nm": {"ε1": -5.2, "ε2": 13}, "dip_in_reflectance": {"wavelength_nm": 440, "reflectance_percent": 47}, "interband_ε2": {"0.5 eV": 68, "0.75 eV": 48, "1 eV": 50, "1.25 eV": 28, "1.5 eV": 21, "2 eV": 13, "3 eV": 12, "5 eV": 5.2}, "plasmonic_quality_−ε1/ε2_at_633_nm": 0.41, "colour_CIELAB": {"L*": 78, "a*": 0, "b*": 6, "C*": 6}, "sunlight_absorbed_by_an_opaque_piece_percent": 38, "daylight_through_a_10_nm_film_percent": 33, "width_of_hyperbolic_range_eV": 0.0, "absorption_of_a_small_sphere_in_water_um2_per_um3": {"400 to 700 nm": 22, "700 to 1350 nm": 5.2}, "mean_interband_ε2_from_800_to_2500_nm": 41}, "structure": {"cell": {"a": 7.661, "c": 3.783}, "sites": [["Tb", "4g", 0.1693, 0.6693, 0], ["Mg", "2b", 0, 0, 0.5], ["Pd", "4h", 0.3685, 0.8685, 0.5]], "relaxed_in": "r²SCAN", "starting_structure": "a measured one from the Crystallography Open Database"}, "ground_state": {"method": "r²SCAN", "program": "our DFT code", "energy_above_hull_meV_per_atom": 0, "magnetic_order_without_4f_moments": "none"}, "notes_on_the_results": {"notes": ["The free electrons' plasma energy is 3.85 eV (4.1 across c and 3.3 along c). The plasmon is given for light polarised across c, where the crystal conducts best. With the transitions between bands, the lowest plasmon lies at 11.17 eV, where that polarisation's ε₁ rises through zero and ε₂, with the free electrons' part, is 0.88.", "For light polarised across c, the ε₂ of the transitions between bands is already over 1 at 0.3 eV, the lowest energy that is looked at, so no onset is given. A clear window, in which it stays under 1 just above the plasmon, is looked for only where the plasmon lies under 5 eV.", "At 633 nm, depending on the polarisation, it reflects 58% across c and 52% along c, a contrast of 6 points.", "The absorption of a small sphere of it in water has no strong, clear peak between 0.5 and 5 eV, but rises to 92 μm² per μm³ by 5 eV. The sphere's plasmon needs ε₁ near −3.5 and a small ε₂.", "From 2.40 eV to 3.04 eV, ε₁ is negative for one polarisation and positive for another. But to count as hyperbolic it has to be larger in size than ε₂ in both, and no such range is 0.05 eV wide. Within that stretch it comes nearest at 2.64 eV, where ε is −3.5 + 10i across c and 2.9 + 12i along c."]}, "run_times": {"this_property": ["Our DFT code, r²SCAN single point with independent-particle optics (10 atoms, 256 k-points, 103 empty bands): 23 min on 4 vCPUs (AMD EPYC)."]}}